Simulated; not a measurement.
{"fragment": "MoCl5", "formula": "MoCl5", "covered_by": "NH*, 12 in the cell, or 10.8 a nm²", "face": "Mo(321)", "about": "Part of a network of reactions for the thermal atomic layer deposition of Mo on itself. The slab was cut from the crystal at rev-vdW-DF2's lattice (a = 3.149 Å), and is 8.2 Å thick, with its lowest 45% of atoms held. It has narrow (110) terraces, between close-packed steps. In rev-vdW-DF2's tests of this slab with Cl, CO and an adatom, a finer k-mesh than the energies' moved an energy of adsorption by up to 0.02 eV (0.9%), a wider cell (where the site was the same) by 0.010 eV (0.5%), and more held layers by 0.007 eV (0.4%), where the percentages are of those energies' mean size.", "method": "Plane-wave PAW DFT in our DFT code. rev-vdW-DF2 made the structures and vibrations, from starts that learned potentials proposed, and r²SCAN+rVV10, optB88-vdW and RPBE are single points on those structures. optB88-vdW is close kin to rev-vdW-DF2, so their agreement shows little. RPBE has no dispersion, so it binds large fragments too weakly, to the slab and to each other. A star marks what is adsorbed. Energies are electronic, with no zero-point energy unless they say so. PET-MAD ran with D3 dispersion. The slab is Mo66, with its lowest 30 atoms held, in a cell of 1.11 nm² by 27.5 Å, with a dipole correction. Its k-mesh is 2×2 shifted for structures and 3×3 for energies, which are extrapolated from a Gaussian smearing of 0.2 eV. Each energy had a search for lower electronic states. rev-vdW-DF2's also tested for a magnet, and the other methods have spin only where it found one. In a bond or a structure the slab's atoms are marked (s) and the layer's (l), and z is from the slab's highest atom under the layer alone. Atoms count as bonded within 1.22 times the sum of their covalent radii plus 0.1 Å, and hollows of different stacking aren't told apart. Wavenumbers are with the slab held still, so by the reduced mass the stretch of a bond to one of its atoms is too low, by up to about half where that atom is much the lighter. The layer is held still too, so the stretch of a heavy atom's bond to one of its light atoms can be several times too low. The layer's copies are spectators, and whatever the equation names is added to them. Every structure has that same count, which stay whole on the slab but are arranged anew, and its energy is taken against the layer alone, as its own search arranged it, which needn't be the lowest way. What is added can squeeze the spectators into the rest of a small cell, which can cost more than on a wide face at this coverage. Only a metal atom that is added, bare or in a complex, may bond to spectators, and not if one of its ligands is their like. Any other bond to one counts as another species, and so as another step. Whether such a layer would form, or last at a process's temperature, isn't tested here.", "the_layer_alone_in_rev-vdW-DF2": {"copies_by_their_bonds": {"N to 3 Mo": 12}}, "known_errors": ["Against 9 binding energies of H, O and small molecules on Ru, Rh and Ir, derived from measurements, the mean absolute error was 0.33 eV (29% of the mean size) in rev-vdW-DF2, 0.49 (43%) in r²SCAN+rVV10, 0.33 (29%) in optB88-vdW and 0.29 (25%) in RPBE. In rev-vdW-DF2, all of them were too strong. RPBE's error is mostly that of NH₃ and two alkanes, which it binds too weakly or not at all. In rev-vdW-DF2, 7 differences between them of over 0.2 eV (0.61 on average) were 25% off, and 100% had the right sign. So rev-vdW-DF2 missed our pass mark (0.2 eV and 25%, with differences under 50% off and 85% right in sign). Trends between faces are barely tested. No measured case had a halogen, a precursor or a large ligand, or was on Mo or a compound.", "In all 26 whole reactions that were checked against tabulated enthalpies (of metal halides, carbonyls and RuO₄), all four methods put the way from the gaseous precursor to the film too far uphill, by a mean 1.6 to 1.9 eV a molecule (47% to 57% of the mean size). Their spread doesn't show this error, and how it's shared among the steps is unknown.", "That check is of clean faces. Among spectators only two values were checked, water's binding among O on Ru and CO's barrier to burning among O on Rh (with 0.44 of a layer, against the measured 0.5), and the mean absolute error was 0.18 eV (20% of the mean size) in rev-vdW-DF2, 0.33 (37%) in r²SCAN+rVV10, 0.18 (21%) in optB88-vdW and 0.27 (30%) in RPBE. These are too few for a pass.", "A lower arrangement may exist. A fragment that is no step's reactant has seldom had such a start.", "Of 161 random states and tops on covered faces, a search twice as long from another seed found one lower by over 0.1 eV for 29 (18%), by 1.12 eV at most, and only a higher one for 25. It found one for 1 of the 2 that had none.", "In 14 random cases with no spin in the narrower cells, VASP's r²SCAN+rVV10 gave the saddles' heights over their two ends within 0.008 eV of this program's on average (1.0% of their mean size), and 0.04 eV at worst."], "search": "The learned potential PET-MAD relaxed 56 starts, and then 32 changes to the lowest. The starts brought the free molecule down onto the layer or into a hole in it, or took its poses from the clean face, so a lower form may lie behind a barrier. One more had DFT's state on the clean face, held while the spectators settled. Some were set aside, as two spectators came within bonding distance (15 starts); it broke up (2 starts). Another learned potential relaxed the lowest again. DFT relaxed 5 of the proposed structures.", "reaction": "MoCl5(g) → MoCl5*", "its_energy_eV": {"covered": {"rev-vdW-DF2": -3.77, "r²SCAN+rVV10": -4.28, "optB88-vdW": -3.61, "RPBE": -1.29, "range": "2.99 eV, 92% of their mean size (0.67 eV without RPBE)", "signs": "agree"}, "clean": {"rev-vdW-DF2": -7.03, "r²SCAN+rVV10": -7.63, "optB88-vdW": -6.9, "RPBE": -4.84}}, "rise_from_the_clean_face_eV": {"rev-vdW-DF2": 3.26, "r²SCAN+rVV10": 3.35, "optB88-vdW": 3.29, "RPBE": 3.55, "range": "0.29 eV, 9% of their mean size (0.09 eV without RPBE)", "signs": "agree"}, "entrance": "PET-MAD pressed the molecule through the layer onto the slab and lifted it off in several ways, and DFT relaxed only the highest point of the lowest one or two, with the height of its centre held and springs that keep its bonds from stretching far, which can raise it. A point whose layer then moved by over 0.8 Å is passed over, so the easiest way in may be lower. It lay 3.9 Å from the slab, and at -2.25 eV against the free molecule in rev-vdW-DF2. So no clear barrier over the gas was seen, but the potential may hide one further in. In rev-vdW-DF2 it takes 0.6 eV/Å to hold it there, so it's on a steep slope, and the top lies elsewhere.", "in_rev-vdW-DF2": {"bonded": "Mo to 4 Mo; Cl to 1 Mo (×2); Cl to 2 Mo (×2)", "bonded_on_the_clean_face": "Mo to 4 Mo; Cl to 2 Mo (×4)", "bonds_to_the_slab_Å": {"Mo1–Mo(s)": [2.5, 2.74, 2.97, 3.23], "Cl2–Mo(s)": [2.61], "Cl4–Mo(s)": [2.52, 2.87], "Cl5–Mo(s)": [2.53], "Cl6–Mo(s)": [2.56, 2.57]}, "own_bonds_Å": {"Mo1–Cl2": 2.45, "Mo1–Cl3": 2.4, "Mo1–Cl4": 2.45, "Mo1–Cl5": 2.52, "Mo1–Cl6": 2.6}, "bader_charge_e": -1.74, "bader_charges_e": {"Mo1": 1.04, "Cl2": -0.54, "Cl3": -0.57, "Cl4": -0.56, "Cl5": -0.55, "Cl6": -0.54}, "work_function_eV": {"the_layer_alone": 2.74, "with_it": 4.86}, "wavenumbers_cm-1": "59 70 104 125 140 150 152 180 192 204 209 227 236 241 253 273 295 316", "to_the_nearest_spectators_Å": ["Cl2–H(l) 2.04", "Cl5–H(l) 2.58", "Cl4–H(l) 2.60"], "structure_Å": "Mo1 0.00 0.00 1.69; Cl2 -0.37 -2.42 1.76; Cl3 -0.27 -0.18 4.07; Cl4 -2.42 0.01 1.35; Cl5 0.88 2.27 2.35; Cl6 2.56 -0.31 2.00; Mo(s) 0.50 -2.14 -0.68; Mo(s) -1.38 -0.32 -0.92; Mo(s) 1.52 0.32 -0.26; Mo(s) -0.53 2.27 0.25; Mo(s) -3.38 1.45 -0.94; Mo(s) 3.48 -1.56 -0.03; H(l) -2.29 -2.77 1.16; H(l) 2.91 2.16 0.76; H(l) -4.92 0.34 0.71"}, "doubts": ["Some of these results are doubtful; see the notes after them."], "notes_on_the_results": {"doubts": ["In rev-vdW-DF2 2 of 6 starts of MoCl5* on the clean face didn't stay as they were. The lowest of those became MoCl* + 4 Cl*, 2.03 eV below the given state, which may be short-lived.", "On PET-MAD 99 of 112 starts of MoCl5* on the clean face broke up, so it may split as it lands. Its state is only the lowest that stayed whole."]}, "run_times": ["a search for a fragment's layers with the learned potential PET-MAD (114 atoms): 2,376 s on 16 vCPUs (AMD EPYC).", "anneals by molecular dynamics, and relaxations with a learned potential, and not DFT (90 atoms): 129 s on one shared H100.", "relaxations with a learned potential, and not DFT, 2 runs (90 to 96 atoms): 1 s each on one shared H100.", "rev-vdW-DF2 relaxation of a slab in our DFT code, 8 runs (90 to 96 atoms): 110 to 899 s each on 16 vCPUs (AMD EPYC, Intel Xeon).", "rev-vdW-DF2 single point on a slab in our DFT code, with a search for lower electronic states, 5 runs (90 to 96 atoms): 23 to 490 s each on 16 vCPUs (AMD EPYC).", "a search for a fragment's poses with the learned potential PET-MAD (72 atoms): 1,555 s on 16 vCPUs (AMD EPYC).", "a search for a fragment's poses among spectators with the learned potential PET-MAD (96 atoms): 921 s on 16 vCPUs (Intel Xeon).", "a search for spectators' places around a held fragment with the learned potential PET-MAD (96 atoms): 103 s on 16 vCPUs (AMD EPYC).", "r²SCAN+rVV10 single point on a slab in our DFT code, with a search for lower electronic states, 3 runs (90 to 96 atoms): 151 to 1,477 s each on 16 vCPUs (AMD EPYC, Intel Xeon).", "optB88-vdW single point on a slab in our DFT code, with a search for lower electronic states, 3 runs (90 to 96 atoms): 64 to 749 s each on 16 vCPUs (AMD EPYC, Intel Xeon).", "RPBE single point on a slab in our DFT code, with a search for lower electronic states, 3 runs (90 to 96 atoms): 81 to 298 s each on 16 vCPUs (AMD EPYC, Intel Xeon).", "rev-vdW-DF2 force constants of an adsorbate by finite differences in our DFT code (96 atoms): 574 s on 16 vCPUs (AMD EPYC).", "rev-vdW-DF2 relaxation with a molecule's height held in our DFT code, with the learned potential PET-MAD choosing the steps (96 atoms): 631 s on 16 vCPUs (Intel Xeon)."]}